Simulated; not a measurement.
{"material": "A free film of monoclinic (P2₁/c) Hf0.5Zr0.5O2 with (001) faces, 6 layers of cations thick, in a 2×1 cell, at its crystal's own lattice, bare", "series": ["A free film of monoclinic (P2₁/c) Hf0.5Zr0.5O2 with (001) faces, 6 layers of cations thick, at its crystal's own lattice, bare. What changes is the cell, in which a larger one allows more reconstructions.", "A free film of a compound in the phase monoclinic (P2₁/c) with (001) faces, 6 layers of cations thick, in a 2×1 cell, at its crystal's own lattice, bare. What changes is the compound."], "method": "Plane-wave PAW DFT in VASP 6.6.1, with static nuclei and a 600 eV cutoff, on a neutral periodic film of Hf12Zr12O48 with 14 Å of vacuum and a dipole correction. It was cut from the crystal's r²SCAN+rVV10 structure (indexed on a cell of 5.109, 5.208 and 5.269 Å at 90.0°, 99.2° and 90.0°), with a face of 10.217 × 5.208 Å at 90.0°. Hf and Zr fill alternate planes, which cross the film. Energies are on a 1×2 k-mesh that is shifted off Γ. Levels are on a 1×2 one with Γ, which can miss a band's edge, and so are HSE06's energies, as differences from r²SCAN+rVV10's. One-shot HSE06 is HSE06's energy and levels on r²SCAN+rVV10's orbitals, without self-consistency. There is no vibrational energy, substrate or electrode. The learned potential PET-MAD, with an electrostatic term of ours, relaxed 1418 arrangements of a face on 3 cuts of the crystal, with the inside held, and then 69 whole films. It also relaxed 2 starts made from the forms that like films take at another thickness or strain, in a smaller cell or in a like compound, or from its own with Hf and Zr exchanged. With steps from PET-MAD, r²SCAN+rVV10 relaxed 3 structures, and this is the lowest that keeps the phase. The others ended +0.01 and +0.07 eV from it. No larger cell was searched, and no other phase unless this film or a like one fell into it. Every atom was free, with no symmetry. The other functionals' values are single points on that structure and on its crystal's. By our own marks, a film keeps its phase if at most a twentieth of its middle layers' bonds break, as few are new, and as vectors they lie within 0.42 Å of the crystal's on average. A bond that moves by over 1.2 Å counts as broken.", "known_errors": ["r²SCAN+rVV10's bare surface energies, as means over Wulff shapes, against 17 measured on oxides, nearly all by calorimetry on powders: 28% off on average (our mark is 25%), and 7 are too large in size; the changes between them are 79% off (mark 50%), and 37 of 49 go the right way. This missed our marks. The measurements disagree too: monoclinic ZrO2 has 3.45 J/m² by its heat of solution (Radha et al., 2009), and 1.93 by that of adsorbing water (Drazin and Castro, 2015).", "r²SCAN+rVV10's shifts of the outer atoms, against 18 from diffraction on TiO2, Al2O3, MgO and ZnO: 64% off on average (our mark is 40%), and 12 are too large in size; 16 of 18 have the right sign. This missed our marks.", "The crystals' ionisation energies in HSE06, one-shot or self-consistent, against 9 from photoemission on oxides and GaN: 7% off on average (our mark is 10%), and 3 are too large in size; the changes between them are 71% off (mark 50%), and 24 of 27 go the right way. This missed our marks.", "A search with twice the effort, from another seed, found a lower form, by over 0.02 J/m², in 0 of 40 bare films that keep their phase. The largest gain was 0.00 J/m², or 0% of their mean surface energy.", "The records give the forms so found, but a film with no such start may have missed as much.", "In PBEsol, Quantum ESPRESSO's energies for each area differ from VASP's by 1.1% on average, in 82 of our bare films.", "On average over the 306 of our bare Hf0.5Zr0.5O2 films that had both, one-shot HSE06 differs from self-consistent HSE06 by 0.2% in the energy for each area, +0.05 eV (+0.6%) in the ionisation energy and +0.13 eV (+2.4%) in the gap."], "thickness_at_the_crystal's_density_nm": 1.56, "r²SCAN+rVV10_phase": "Of the 84 bonds that its middle has as cut, it has broken 0, and it has made 0 new. As vectors they lie 0.18 Å from the crystal's. The coordination there is 6.6. So it keeps its phase.", "energies": {"about": "The film's energy over that of its crystal, for the area of its two faces, so it's their mean.", "surface_energy_J_per_m2": {"r²SCAN+rVV10": 1.922, "r²SCAN": 1.666, "PBEsol": 1.602, "LDA": 1.892, "one-shot HSE06": 1.529, "HSE06": 1.527, "spread_as_percent_of_the_main_value": 21}, "the_compound's_usual_phase": "monoclinic (P2₁/c)", "the_film's_energy_over_that_phase's_crystal_meV_per_cation": {"r²SCAN+rVV10": 532.3, "r²SCAN": 461.4, "PBEsol": 443.5, "LDA": 523.8, "one-shot HSE06": 423.4, "HSE06": 422.8}, "its_own_crystal's_part_of_that_meV_per_cation": {"r²SCAN+rVV10": 0.4, "r²SCAN": 0.3, "PBEsol": 0.1, "LDA": 0.3, "one-shot HSE06": 0.1, "HSE06": 0.1}}, "r²SCAN+rVV10_stress": {"about": "The film's stress beyond its crystal's, as the mean of its two faces. It's positive where a face would shrink, and x is along the cell's first axis.", "surface_stress_N_per_m": {"xx": 1.5, "yy": 4.03, "xy": 2.62}}, "levels_eV": {"the_top's_vacuum_over_the_bottom's": {"r²SCAN+rVV10": -0.48, "r²SCAN": -0.48, "PBEsol": -0.42, "LDA": -0.43, "HSE06": -0.53}, "about_the_edges": "Against the vacuum beside each face. The film's own edges are its last filled and first empty levels, wherever in the film they lie. The crystal's edges are those of the bulk, placed by the mean potential at the middle layers' cations, so they leave out surface states and confinement.", "the_film's_own_edges": {"r²SCAN+rVV10": {"top": {"ionisation_energy": 7.33, "electron_affinity": 3.25}, "bottom": {"ionisation_energy": 7.81, "electron_affinity": 3.73}, "gap": 4.08}, "one-shot HSE06": {"top": {"ionisation_energy": 8.1, "electron_affinity": 2.8}, "bottom": {"ionisation_energy": 8.58, "electron_affinity": 3.27}, "gap": 5.3}, "HSE06": {"top": {"ionisation_energy": 8.04, "electron_affinity": 2.86}, "bottom": {"ionisation_energy": 8.57, "electron_affinity": 3.39}, "gap": 5.18}}, "the_crystal's_edges": {"r²SCAN+rVV10": {"top": {"ionisation_energy": 7.79, "electron_affinity": 3.47}, "bottom": {"ionisation_energy": 8.27, "electron_affinity": 3.95}, "gap": 4.32}, "one-shot HSE06": {"top": {"ionisation_energy": 8.53, "electron_affinity": 3.02}, "bottom": {"ionisation_energy": 9.01, "electron_affinity": 3.5}, "gap": 5.51}, "HSE06": {"top": {"ionisation_energy": 8.5, "electron_affinity": 3.09}, "bottom": {"ionisation_energy": 9.03, "electron_affinity": 3.62}, "gap": 5.41}}}, "r²SCAN+rVV10_structure": {"about": "Coordinations are Hoppe's effective ones, with their weighted bond lengths. An anion's charge is Bader's, with its hydrogens'. A face's anions are those down to 1.2 Å under its outer layer of cations.", "space_group_within_0.05_A": "P1", "its_cut_leaves_two_like_faces": true, "the_crystal": {"coordination": 6.7, "bond_A": 2.134, "bader_charge_e": 2.66, "anions": ["8 O on 3 cations at 2.09 Å, -1.31 e", "8 O on 4 cations at 2.20 Å, -1.36 e"]}, "layers_of_cations_from_the_top": {"coordination": [4.9, 6.3, 6.6, 6.6, 6.5, 4.9], "bond_A": [2.06, 2.123, 2.13, 2.135, 2.131, 2.046], "bader_charge_e": [2.6, 2.66, 2.66, 2.66, 2.66, 2.58]}, "spacings_between_them_A": [2.647, 2.64, 2.637, 2.64, 2.565], "their_changes_from_the_crystal's_percent": [1.8, 1.5, 1.4, 1.5, -1.4], "each_face's_anions_and_any_foreign_ones_inside": {"top": ["4 O on 2 cations at 2.03 Å, -1.28 e", "2 O on 3 cations at 2.06 Å, -1.28 e", "2 O on 4 cations at 2.24 Å, -1.37 e"], "bottom": ["4 O on 2 cations at 1.97 Å, -1.22 e", "2 O on 3 cations at 2.11 Å, -1.33 e", "1 O on 4 cations at 2.23 Å, -1.38 e"]}, "cell_A": [[10.217, 0.0, 0.0], [0.0, 5.208, 0.0], [0.0, 0.0, 29.3]], "fractional_positions": {"O": "0.1937 0.7035 0.7606; 0.6936 0.7037 0.7604; 0.4672 0.1989 0.7502; 0.9670 0.1989 0.7501; 0.4358 0.7046 0.7041; 0.9359 0.7046 0.7040; 0.2340 0.2489 0.6908; 0.7339 0.2488 0.6906; 0.2006 0.7630 0.6727; 0.7008 0.7629 0.6723; 0.5063 0.3126 0.6570; 0.0065 0.3130 0.6570; 0.4675 0.8126 0.6149; 0.9670 0.8128 0.6148; 0.2767 0.2527 0.5969; 0.7767 0.2535 0.5967; 0.2349 0.7423 0.5848; 0.7352 0.7433 0.5839; 0.5469 0.1916 0.5667; 0.0472 0.1892 0.5666; 0.0088 0.6869 0.5247; 0.5094 0.6896 0.5246; 0.8181 0.2462 0.5060; 0.3185 0.2457 0.5059; 0.2753 0.7551 0.4961; 0.7770 0.7563 0.4941; 0.0873 0.3037 0.4773; 0.5868 0.3018 0.4773; 0.5594 0.7953 0.4326; 0.0530 0.8010 0.4326; 0.8592 0.2541 0.4168; 0.3599 0.2488 0.4167; 0.3179 0.7403 0.4080; 0.8195 0.7505 0.4033; 0.1235 0.2037 0.3887; 0.6227 0.2240 0.3874; 0.1237 0.7353 0.3377; 0.6207 0.7818 0.3343; 0.8907 0.2585 0.3307; 0.3762 0.1805 0.3282; 0.3801 0.6896 0.3234; 0.8760 0.7639 0.3127; 0.1614 0.2849 0.2962; 0.6553 0.3357 0.2941; 0.1063 0.7845 0.2470; 0.3934 0.8467 0.2424; 0.6737 0.8323 0.2409; 0.9026 0.2820 0.2394", "Zr": "0.3139 0.9535 0.7306; 0.8140 0.9536 0.7305; 0.3461 0.5427 0.6418; 0.8464 0.5427 0.6416; 0.3869 0.9574 0.5524; 0.8875 0.9565 0.5518; 0.4291 0.5410 0.4627; 0.9295 0.5385 0.4617; 0.4708 0.9547 0.3734; 0.9748 0.9592 0.3711; 0.0110 0.5145 0.2780; 0.5367 0.6516 0.2732", "Hf": "0.0811 0.4642 0.7213; 0.5811 0.4638 0.7212; 0.1247 0.0437 0.6295; 0.6251 0.0448 0.6293; 0.1675 0.4565 0.5389; 0.6679 0.4564 0.5387; 0.2091 0.0387 0.4491; 0.7111 0.0473 0.4483; 0.2562 0.4423 0.3593; 0.7425 0.4797 0.3577; 0.2504 0.9319 0.2848; 0.7868 0.0680 0.2752"}}, "run_times": ["a crystal's r²SCAN+rVV10 relaxation in VASP, with steps from PET-MAD, 6 runs (12 to 24 atoms): 246 to 776 s each on 16 vCPUs (AMD EPYC, Intel Xeon).", "a search of the faces with the learned potential PET-MAD, 6 runs (36 to 72 atoms): 219 to 600 s each on 16 vCPUs (AMD EPYC, Intel Xeon).", "a film's r²SCAN+rVV10 relaxation in VASP, with steps from PET-MAD, 4 runs (36 to 72 atoms): 715 to 1,357 s each on 16 vCPUs (AMD EPYC).", "relaxations with the learned potential PET-MAD, 4 runs (36 to 72 atoms): 34 to 45 s each on 8 vCPUs (AMD EPYC).", "a film's single points in VASP, in r²SCAN+rVV10, r²SCAN, PBEsol and the LDA, with Bader's charges by critic2 (72 atoms): 2,046 s on 16 vCPUs (AMD EPYC).", "a film's one-shot HSE06 single point in VASP, after one in r²SCAN+rVV10 (72 atoms): 899 s on 16 vCPUs (Intel Xeon).", "a film's HSE06 single point in VASP, after one in r²SCAN+rVV10 (72 atoms): 4,323 s on 32 vCPUs (AMD EPYC).", "a crystal's single points in VASP, in r²SCAN+rVV10, r²SCAN, PBEsol and the LDA, with Bader's charges by critic2 (24 atoms): 379 s on 8 vCPUs (AMD EPYC).", "a crystal's one-shot HSE06 single point in VASP, after one in r²SCAN+rVV10 (24 atoms): 148 s on 16 vCPUs (AMD EPYC).", "a crystal's HSE06 single point in VASP, after one in r²SCAN+rVV10, 3 runs (12 to 24 atoms): 705 to 929 s each on 32 vCPUs (AMD EPYC, Intel Xeon).", "a crystal's single points in VASP, in r²SCAN+rVV10, r²SCAN, PBEsol and the LDA, with Bader's charges by critic2, 2 runs (12 atoms): 261 to 322 s each on 16 vCPUs (AMD EPYC).", "a crystal's one-shot HSE06 single point in VASP, after one in r²SCAN+rVV10, 2 runs (12 atoms): 180 to 210 s each on 8 vCPUs (AMD EPYC)."]}